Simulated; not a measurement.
{"formula": "Mg4Au2Ga3", "space_group": "P-1", "property": "electric field gradients and quadrupole couplings", "method": {"name": "r²SCAN", "program": "dft", "known_error": "These runs use's own PAW data, which differ from the ground state's."}, "notes": ["The gradients are for atoms at rest. Vzz is the tensor's principal value of largest size. A coupling is the size of eQVzz/h, for the isotope's tabulated quadrupole moment Q (Stone, IAEA, INDC(NDS)-0833, 2021). A site's number counts its element's sites in the structure's order.", "Spin–orbit coupling is left out, which can move the gradients at and beside Au. In our tests it moved some heavy elements' by next to nothing, and Bi's in Bi₂Se₃ by over half."], "caution": "Some of these results are doubtful; see the notes after them.", "values": {"sites": {"Mg1": {"Vzz_1e21_V_per_m2": -0.63, "asymmetry": 0.5, "isotope": "25Mg", "quadrupole_coupling_size_MHz": 3.02, "highest_NQR_line_MHz": 0.867}, "Mg2": {"Vzz_1e21_V_per_m2": -1.13, "asymmetry": 0.15, "isotope": "25Mg", "quadrupole_coupling_size_MHz": 5.42, "highest_NQR_line_MHz": 1.62}, "Au": {"Vzz_1e21_V_per_m2": -14.4, "asymmetry": 0.97, "isotope": "197Au", "quadrupole_coupling_size_MHz": 191, "highest_NQR_line_MHz": 109}, "Ga1": {"Vzz_1e21_V_per_m2": -10.4, "asymmetry": 0.59, "isotope": "69Ga", "quadrupole_coupling_size_MHz": 42.9, "highest_NQR_line_MHz": 22.7}, "Ga2": {"Vzz_1e21_V_per_m2": 10.4, "asymmetry": 0.41, "isotope": "69Ga", "quadrupole_coupling_size_MHz": 43.0, "highest_NQR_line_MHz": 22.1}}}, "structure": {"cell": {"a": 4.457, "b": 5.458, "c": 7.469, "alpha": 106.77, "beta": 100.15, "gamma": 93.13}, "sites": [["Mg", "2i", 0.2228, 0.2216, 0.4207], ["Mg", "2i", 0.3947, 0.6501, 0.8534], ["Au", "2i", 0.336, 0.1062, 0.7635], ["Ga", "1a", 0, 0, 0], ["Ga", "2i", 0.1807, 0.6691, 0.3023]], "relaxed_in": "r²SCAN", "starting_structure": "a calculated one from the Alexandria database"}, "ground_state": {"method": "r²SCAN", "program": "dft", "energy_above_hull_meV_per_atom": 82, "magnetic_order": "none"}, "notes_on_the_results": {"notes": ["By Löwdin's projections in the DFT code, Au's d orbitals hold 9.68 electrons, and dxy + dx²−y² − (dxz + dyz)/2 − dz² is +0.06, with z along the axis of Vzz. These counts move charge from anions to cations, so they compare only between sites with like neighbours, and to about 0.03 electron. A positive imbalance makes Vzz more positive, but uneven p orbitals, which aren't counted, often outweigh it.", "The gradient at Au is less sure than the known error says. Those of linear gold(I) were 11 to 38% too small, and those of square-planar gold(III) up to 1.9 mm/s off, most of all where the measured one is near zero.", "At Mg1, Mg2, Ga1 and Ga2, a coarser mesh of k-points may change the gradient by up to a quarter, or by 0.04 × 10²¹ V/m² where it is small.", "Where the asymmetry is near 1, Vzz's sign and axis say little."]}, "run_times": {"this_property": ["r²SCAN single point with electric field gradients (9 atoms, 2,574 k-points): 1.8 min on 16 vCPUs (Intel Xeon).", "r²SCAN single point with electric field gradients on a coarser k-mesh as a check (9 atoms, 1,232 k-points): 34 s on 16 vCPUs (Intel Xeon).", "r²SCAN single point (9 atoms, 588 k-points): 25 s on 16 vCPUs (AMD EPYC).", "Together these used 45 vCPU-minutes."]}}